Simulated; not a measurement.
{"formula": "Mg5Ga6", "space_group": "P6_3/mcm", "property": "plasma frequency and Fermi velocity", "method": {"name": "r²SCAN", "program": "The DFT code and BoltzTraP2 26.3.1", "known_error": "In our tests on 28 metals, its plasma frequencies missed the measured ones by 13% in the median and were mostly too high, most of all in the magnets Fe and FeSn, at 1.7 and 2.6 times the measured."}, "notes": ["BoltzTraP2 interpolated the bands from 1848 irreducible k-points. The sums over the Fermi surface are at 300 K, without spin–orbit coupling. The plasma frequency is Drude's, unscreened. All electrons are taken to have one mean free path λ, which isn't calculated. Correlations that make electrons heavier are left out."], "caution": "The crystal's structure or ground state is in some doubt; see the notes after the results.", "values": {"plasma_frequency_eV": 5.99, "rms_fermi_velocity_1e5_m_per_s": 8.74, "resistivity_times_mean_free_path_1e-16_ohm_m2": 12.7, "lowest_plasma_frequency_eV": 4.2, "highest_plasma_frequency_eV": 8.5, "resistivity_times_mean_free_path_along_best_axis_1e-16_ohm_m2": 6.69, "resistivity_times_mean_free_path_along_worst_axis_1e-16_ohm_m2": 23.0}, "structure": {"cell": {"a": 6.567, "c": 11.379}, "sites": [["Mg", "4d", "1/3", "2/3", 0], ["Mg", "6g", 0.4259, 0, 0.25], ["Ga", "12k", 0.2304, 0, 0.6071]], "relaxed_in": "r²SCAN", "starting_structure": "a guess, made by putting other elements into another crystal's structure, and relaxing or resizing it with learned potentials"}, "ground_state": {"method": "r²SCAN", "program": "dft", "energy_above_hull_meV_per_atom": 68, "magnetic_order": "none"}, "notes_on_the_results": {"notes": ["The plasma frequency is 4.20 eV in the ab plane and 8.50 along c, with a root mean square of 5.99. On their own k-mesh, these sums have 0.35 states per eV and atom at the Fermi level.", "The resistivity times λ is 23.0 × 10⁻¹⁶ Ω m² in the ab plane and 6.69 along c, with a harmonic mean of 12.7.", "The remaining notes are on the crystal's structure and ground state.", "Another structure of this formula, one from Alexandria in space group Cmmm, lies 36 meV per atom below the crystal."]}, "run_times": {"this_property": ["r²SCAN single point with band energies, 12 runs (22 atoms, 144 k-points): from 11 s (bands at 24 k-points) to 2.3 min (bands at 924 k-points) on 16 vCPUs (Intel Xeon), summing to 15 min.", "BoltzTraP2, band interpolation and Boltzmann transport, 6 runs (22 atoms): from 6 s (7 bands, 24 irreducible k-points) to 39 s (8 bands, 1,848 irreducible k-points) on 4 vCPUs (AMD EPYC), summing to 93 s.", "Together these used 4.0 vCPU-hours."]}}